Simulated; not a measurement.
{"formula": "Ba2LaAl2Sb4", "space_group": "C2/m", "property": "orbital make-up of the electronic states", "method": {"name": "r²SCAN+rVV10, with Löwdin's projections of the states", "program": "our DFT code", "known_error": "In our tests on 61 crystals, our DFT code and VASP agreed within 0.05 eV on a centre and 1 point on a share nine times in ten, but another choice of orbitals often changes a share by 10 to 60% of itself, and typically moves a centre by 0.1 eV, or by 0.3 for an early metal's d and 0.7 for a metal's p."}, "notes": ["Our DFT code projects the states on free atoms' orbitals, made orthogonal by Löwdin's method, and our own script averages over energy, so counts and shares are approximate.", "A shell's centre is the mean energy of the middle 80% of its filled states, over all its element's atoms, and its marks are the means around their 10% and 90% points. Its count includes its share of the bonds, so a formally empty shell has one too.", "Densities of states are of both spins, and are converged to about 5%, except beside narrow peaks and in dips. Those at the Fermi level are averaged over about 0.1 eV, so beside a steep edge they take in its tail.", "The rest of the states lies in shells that aren't named, such as most elements' outer s, or in no orbital, as between the atoms. Most metals' empty p shells aren't projected on, so their neighbours' counts and shares take in part of that weight.", "The empty d shell of Ba is projected on for the shares, and not for the counts.", "The d shells of Ba and La are wide enough to take in part of the neighbours' states, so their weight in the filled states and at the Fermi level can be too high.", "The f shell of La is empty in the free atom, so its count is mixed in from other states, and its weight in the filled states and at the Fermi level depends much on the projection.", "These states are calculated without spin–orbit coupling, which would split Ba 5p and Sb 5p."], "structure": {"cell": {"a": 16.675, "b": 4.649, "c": 8.131, "beta": 109.74}, "sites": [["Ba", "4i", 0.1294, 0, 0.5608], ["La", "2a", 0, 0, 0], ["Al", "4i", 0.3257, 0, 0.0091], ["Sb", "4i", 0.2101, 0, 0.1887], ["Sb", "4i", 0.4791, 0, 0.2599]], "relaxed_in": "r²SCAN+rVV10", "starting_structure": "a calculated one from the Alexandria database"}, "values": {"filled_shells": {"Ba 5p": {"electrons_per_atom": 6.0, "centre_eV": -14.77, "lower_mark_eV": -15.0, "upper_mark_eV": -14.5}, "La 5d": {"electrons_per_atom": 2.1, "centre_eV": null, "lower_mark_eV": null, "upper_mark_eV": -1.0}, "La 4f": {"electrons_per_atom": 0.2, "centre_eV": -1.99, "lower_mark_eV": -4.8, "upper_mark_eV": -0.7}, "Al 3p": {"electrons_per_atom": 1.9, "centre_eV": null, "lower_mark_eV": null, "upper_mark_eV": -2.1}, "Sb 5s": {"electrons_per_atom": 1.6, "centre_eV": -9.81, "lower_mark_eV": -11.1, "upper_mark_eV": -6.1}, "Sb 5p": {"electrons_per_atom": 4.0, "centre_eV": -3.06, "lower_mark_eV": -5.4, "upper_mark_eV": -1.6}}, "states_at_the_fermi_level_per_eV_per_atom": 0.43, "mean_states_per_eV_per_atom_in_ranges_from_the_fermi_level": {"−1.5 to 0 eV": 0.19, "−0.3 to 0 eV": 0.2, "0 to 0.3 eV": 0.56, "0 to 1.5 eV": 1.0}, "shares_at_the_fermi_level_percent": {"Ba 5d": 31, "La 5d": 28, "Al 3p": 10, "Sb 5p": 9, "Sb 5s": 2, "La 4f": 2, "the rest": 18}, "states_at_the_fermi_level_per_eV_per_atom_of_its_element": {"Ba 5d": 0.6, "La 5d": 1.1, "La 4f": 0.064, "Al 3p": 0.19, "Sb 5s": 0.016, "Sb 5p": 0.091}}, "ground_state": {"method": "r²SCAN+rVV10", "program": "our DFT code", "energy_above_hull_meV_per_atom": 62, "magnetic_order": "none"}, "notes_on_the_results": {"notes": ["Part of La 5d lies far down, among the s bands, which pull its lower mark down to −8.7 eV, and can pull its centre too, which comes out at −3.25 eV, so neither is given as a value.", "Part of Al 3p lies far down, among the s bands, which pull its lower mark down to −10.5 eV, and can pull its centre too, which comes out at −5.12 eV, so neither is given as a value.", "Energies are from the Fermi level, and states are counted down to −12 eV, or −17 for Ba 5p, La 5d, Al 3p, Sb 5s and Sb 5p. A shell may have gaps between its marks, so its centre is a mean and needn't be a level. Weight in a distant band can pull a mark far out, and the centre too.", "Within 1.5 eV of the Fermi level the density of states, per eV and atom and averaged over about 0.1 eV, is highest (2.66) at the upper end of that range. Within 1.5 eV of the Fermi level it is lowest (0.063) at −0.40 eV."]}, "run_times": {"this_property": ["Our DFT code, r²SCAN+rVV10 single point with density of states, 2 runs (9 atoms, 320 k-points, 2,025-point k-mesh for the density of states): 66 to 87 s each on 16 vCPUs (AMD EPYC).", "Of these, the runs added for the analysis of the shells (methods run: r²SCAN+rVV10) used 18 vCPU-minutes.", "Of these, the runs added for the analysis of the Fermi level (methods run: r²SCAN+rVV10) used 23 vCPU-minutes.", "A calculation may also rest on runs that weren't added for it."]}}